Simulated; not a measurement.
{"formula": "CsSr2Nb3O10", "space_group": "P4/mmm", "property": "band gap", "method": {"name": "HSE06, without phonons or spin–orbit coupling, but for the values that name the coupling", "program": "dft", "known_error": "In our tests on 25 oxides of early transition metals to which it gave 2 to 4 eV, HSE06 missed the measured gap, mostly an edge of absorption, by 0.4 eV on average, and was usually too wide."}, "structure": {"cell": {"a": 3.944, "c": 15.415}, "sites": [["Cs", "1a", 0, 0, 0], ["Sr", "2g", 0, 0, 0.3562], ["Nb", "1d", 0.5, 0.5, 0.5], ["Nb", "2h", 0.5, 0.5, 0.2178], ["O", "2e", 0, 0.5, 0.5], ["O", "2h", 0.5, 0.5, 0.1036], ["O", "2h", 0.5, 0.5, 0.3736], ["O", "4i", 0, 0.5, 0.2443]], "relaxed_in": "r²SCAN", "starting_structure": "a calculated one from the Materials Project"}, "values": {"band_gap_eV": 2.89, "gap_type": "indirect", "valence_top_at": "A", "conduction_bottom_at": "Γ", "least_direct_gap_eV": 3.35, "least_direct_gap_at": "Γ", "band_gap_with_spin_orbit_eV": 2.89}, "ground_state": {"method": "r²SCAN", "program": "dft", "energy_above_hull_meV_per_atom": 0, "band_gap_eV": 1.97, "magnetic_order": "none"}, "notes_on_the_results": {"notes": ["Spin–orbit coupling doesn't change the gap in r²SCAN on this structure, and so is taken not to change HSE06's."]}, "run_times": {"this_property": ["HSE06 single point with band energies (16 atoms, 36 k-points, bands at 4 k-points): 20 s on 16 vCPUs (AMD EPYC).", "r²SCAN+SOC single point with band energies (16 atoms, 32 k-points, with a search for the band edges over many further k-points): 10 s on 16 vCPUs (AMD EPYC).", "Together these used 8.0 vCPU-minutes.", "Of these, the runs added for a study of the band edges with spin–orbit coupling (methods run: r²SCAN+SOC) used 2.7 vCPU-minutes.", "A calculation may also rest on runs that weren't added for it."]}}